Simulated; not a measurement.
{"series": "On GaN(0001), with three F for every four top Ga atoms, one Ga atom takes one NMe₂ after another", "what_changes": "their number", "about": "These values are gathered from the members' own records, and the series may have further members that aren't given here. A pair of members is compared in the methods that have both. The methods disagree on it if two put it in opposite orders, each by more than any stated margin, and it's otherwise too close to tell if one is within that margin. Signs are counted likewise. A percentage is null where the mean size is within the margin. Agreement between methods doesn't show that they're right.", "quantities": [{"quantity": "the energy to take up the last ligand from its acid, in eV", "methods_and_checks": ["A model of a step in thermal atomic layer etching. Materials and reagents are varied systematically, so this pair needn't be a known or workable etch. Each value is the energy of its equation's right side less the left, so a large positive one is a very unfavourable step. What isn't in square brackets is a gas. Each gas is the one written molecule, though some would condense or form dimers, as those of Al and Ga do strongly. Plane-wave PAW DFT, with no zero-point terms. Learned potentials proposed the structures, r²SCAN+rVV10 converged them, and any other method is a single point on those. RPBE has no dispersion term, so can put a state that dispersion binds, as it does a large adsorbed molecule, far too high. This sort missed our check against the temperatures at which chlorosilanes and TiCl₄ begin to etch fluoride powders, which tests only an order. Over 17 cases, the energy of an atom's whole removal from one flat face in r²SCAN+rVV10 put 28 of 38 like pairs (74%) in the measured order, where the mark was 75% and chance gives 50%. Those cases rest on seven slabs, and no other ligand or sort of surface was tested. With two or more ligands on the atom, one search alone can miss a far lower form. "], "members": [{"member": "1", "note": "[surface] + HNMe₂ → [Ga with 1 NMe₂] + HF. With 1 NMe₂, 5 of the surface's own F have gone to new sites, and that state's energy includes this, on which the methods can differ much. NMe₂ is dimethylamide. Its own record lists a doubt.", "r²SCAN+rVV10": -0.07, "HSE06-D3(BJ)": -0.27, "rev-vdW-DF2": -0.09, "RPBE": 0.51, "ωB97M-V": -0.08}, {"member": "2", "note": "[Ga with 1 NMe₂] + HNMe₂ → [Ga with 2 NMe₂] + HF. With 1 NMe₂, 5 of the surface's own F have gone to new sites, and that state's energy includes this, on which the methods can differ much. With 2 NMe₂, 6 of the surface's own F have gone to new sites, and that state's energy includes this, on which the methods can differ much. NMe₂ is dimethylamide. Its own record lists a doubt.", "r²SCAN+rVV10": 0.36, "HSE06-D3(BJ)": 0.33, "rev-vdW-DF2": 0.36, "RPBE": 1.19, "ωB97M-V": 0.31}, {"member": "3", "note": "[Ga with 2 NMe₂] + HNMe₂ → [Ga with 3 NMe₂] + HF. With 2 NMe₂, 6 of the surface's own F have gone to new sites, and that state's energy includes this, on which the methods can differ much. With 3 NMe₂, the Ga atom has moved 4.2 Å from its site, and is already partly removed, with no bond left to the N of the crystal. NMe₂ is dimethylamide. By a learned potential, the surface with 3 NMe₂ on its Ga atom and 3 F fewer is metastable by about 2.8 eV. Its own record lists a doubt.", "r²SCAN+rVV10": 1.85, "HSE06-D3(BJ)": 1.56, "rev-vdW-DF2": 1.86, "RPBE": 2.46, "ωB97M-V": 1.63}], "agreement": {"margin": 0.03, "all methods but RPBE": {"on_each_member's_sign": {"agree": 3, "disagree": 0}, "on_each_pair's_order": {"agree": 3, "disagree": 0}}, "all methods": {"on_each_member's_sign": {"agree": 2, "disagree": 1}, "on_each_pair's_order": {"agree": 3, "disagree": 0}}, "HSE06-D3(BJ) against r²SCAN+rVV10": {"on_each_member's_sign": {"agree": 3, "disagree": 0}, "on_each_pair's_order": {"agree": 3, "disagree": 0}, "mean_difference": -0.173, "mean_absolute_difference_as_percent_of_the_mean_size": 22.8, "mean_absolute_difference_in_changes_between_members_as_percent_of_their_mean_size": 13.5}, "rev-vdW-DF2 against r²SCAN+rVV10": {"on_each_member's_sign": {"agree": 3, "disagree": 0}, "on_each_pair's_order": {"agree": 3, "disagree": 0}, "mean_difference": -0.00333, "mean_absolute_difference_as_percent_of_the_mean_size": 1.3, "mean_absolute_difference_in_changes_between_members_as_percent_of_their_mean_size": 1.6}, "ωB97M-V against r²SCAN+rVV10": {"on_each_member's_sign": {"agree": 3, "disagree": 0}, "on_each_pair's_order": {"agree": 3, "disagree": 0}, "mean_difference": -0.0933, "mean_absolute_difference_as_percent_of_the_mean_size": 12.3, "mean_absolute_difference_in_changes_between_members_as_percent_of_their_mean_size": 10.9}, "RPBE against r²SCAN+rVV10": {"on_each_member's_sign": {"agree": 2, "disagree": 1}, "on_each_pair's_order": {"agree": 3, "disagree": 0}, "mean_difference": 0.673, "mean_absolute_difference_as_percent_of_the_mean_size": 88.6, "mean_absolute_difference_in_changes_between_members_as_percent_of_their_mean_size": 13.0}}}, {"quantity": "the energy to take up the last ligand from another reagent, in eV", "methods_and_checks": ["A model of a step in thermal atomic layer etching. Materials and reagents are varied systematically, so this pair needn't be a known or workable etch. Each value is the energy of its equation's right side less the left, so a large positive one is a very unfavourable step. What isn't in square brackets is a gas. Each gas is the one written molecule, though some would condense or form dimers, as those of Al and Ga do strongly. Plane-wave PAW DFT, with no zero-point terms. Learned potentials proposed the structures, r²SCAN+rVV10 converged them, and any other method is a single point on those. RPBE has no dispersion term, so can put a state that dispersion binds, as it does a large adsorbed molecule, far too high. This sort missed our check against the temperatures at which chlorosilanes and TiCl₄ begin to etch fluoride powders, which tests only an order. Over 17 cases, the energy of an atom's whole removal from one flat face in r²SCAN+rVV10 put 28 of 38 like pairs (74%) in the measured order, where the mark was 75% and chance gives 50%. Those cases rest on seven slabs, and no other ligand or sort of surface was tested. With two or more ligands on the atom, one search alone can miss a far lower form. "], "members": [{"member": "1", "note": "[surface] + Ga(NMe₂)₃ → [Ga with 1 NMe₂] + GaF(NMe₂)₂. With 1 NMe₂, 5 of the surface's own F have gone to new sites, and that state's energy includes this, on which the methods can differ much. Its own record lists a doubt.", "r²SCAN+rVV10": -0.81, "HSE06-D3(BJ)": -0.95, "rev-vdW-DF2": -0.79, "RPBE": -0.4, "ωB97M-V": -0.78}, {"member": "2", "note": "[Ga with 1 NMe₂] + Ga(NMe₂)₃ → [Ga with 2 NMe₂] + GaF(NMe₂)₂. With 1 NMe₂, 5 of the surface's own F have gone to new sites, and that state's energy includes this, on which the methods can differ much. With 2 NMe₂, 6 of the surface's own F have gone to new sites, and that state's energy includes this, on which the methods can differ much. Its own record lists a doubt.", "r²SCAN+rVV10": -0.38, "HSE06-D3(BJ)": -0.35, "rev-vdW-DF2": -0.34, "RPBE": 0.28, "ωB97M-V": -0.39}, {"member": "3", "note": "[Ga with 2 NMe₂] + Ga(NMe₂)₃ → [Ga with 3 NMe₂] + GaF(NMe₂)₂. With 2 NMe₂, 6 of the surface's own F have gone to new sites, and that state's energy includes this, on which the methods can differ much. With 3 NMe₂, the Ga atom has moved 4.2 Å from its site, and is already partly removed, with no bond left to the N of the crystal. By a learned potential, the surface with 3 NMe₂ on its Ga atom and 3 F fewer is metastable by about 2.8 eV. Its own record lists a doubt.", "r²SCAN+rVV10": 1.11, "HSE06-D3(BJ)": 0.88, "rev-vdW-DF2": 1.17, "RPBE": 1.54, "ωB97M-V": 0.93}], "agreement": {"margin": 0.03, "all methods but RPBE": {"on_each_member's_sign": {"agree": 3, "disagree": 0}, "on_each_pair's_order": {"agree": 3, "disagree": 0}}, "all methods": {"on_each_member's_sign": {"agree": 2, "disagree": 1}, "on_each_pair's_order": {"agree": 3, "disagree": 0}}, "HSE06-D3(BJ) against r²SCAN+rVV10": {"on_each_member's_sign": {"agree": 3, "disagree": 0}, "on_each_pair's_order": {"agree": 3, "disagree": 0}, "mean_difference": -0.113, "mean_absolute_difference_as_percent_of_the_mean_size": 17.4, "mean_absolute_difference_in_changes_between_members_as_percent_of_their_mean_size": 13.5}, "rev-vdW-DF2 against r²SCAN+rVV10": {"on_each_member's_sign": {"agree": 3, "disagree": 0}, "on_each_pair's_order": {"agree": 3, "disagree": 0}, "mean_difference": 0.04, "mean_absolute_difference_as_percent_of_the_mean_size": 5.2, "mean_absolute_difference_in_changes_between_members_as_percent_of_their_mean_size": 2.1}, "ωB97M-V against r²SCAN+rVV10": {"on_each_member's_sign": {"agree": 3, "disagree": 0}, "on_each_pair's_order": {"agree": 3, "disagree": 0}, "mean_difference": -0.0533, "mean_absolute_difference_as_percent_of_the_mean_size": 9.6, "mean_absolute_difference_in_changes_between_members_as_percent_of_their_mean_size": 10.9}, "RPBE against r²SCAN+rVV10": {"on_each_member's_sign": {"agree": 2, "disagree": 1}, "on_each_pair's_order": {"agree": 3, "disagree": 0}, "mean_difference": 0.5, "mean_absolute_difference_as_percent_of_the_mean_size": 65.2, "mean_absolute_difference_in_changes_between_members_as_percent_of_their_mean_size": 13.0}}}]}